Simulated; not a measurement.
{"formula": "Co5Ir", "space_group": "C2/m", "property": "surface energy and work function", "of": {"face": "(2 0 -1)", "terminations": ["Co2Ir, with Co at 1.92 Å beneath it as cut", "Co, with Co at 0.11 Å and Co at 0.22 Å beneath it as cut"]}, "method": {"name": "r²SCAN on a slab", "program": "dft", "known_error": "In our r²SCAN tests on four faces of Fe and Ni, work functions were 0.25 to 1.0 eV too low, and Fe's mean surface energy matched measurement; other magnets' are untested."}, "notes": ["The slab was started in the crystal's magnetic order, and no other was tried at the face.", "The surface stress is rough: in our test on one face of a metal, it went from 0.8 to 1.9 N/m with the mesh and the thickness.", "The moments are sizes, for each element's outermost atoms, however deep those lie. Each is within a sphere whose radius is about 0.4 of its atom's shortest bond, so a change in that bond at the face changes the value by that alone.", "The cut breaks 34.7 Co–Co (2.42 to 2.85 Å) and 23.1 Co–Ir (2.57 to 2.88 Å) bonds per nm², for the two new faces together.", "The slab's two sides differ, so its energy and stress are their means, and any pair of numbers is in the order of the terminations.", "The slab is bare and stoichiometric. A learned potential (PET-OMat) chose its cut and starting positions, from which r²SCAN relaxed it, with its middle held. A reconstruction may have been missed, and no other thickness was tried.", "The values leave out spin–orbit coupling.", "The remaining notes are on the crystal's structure and ground state.", "r²SCAN puts the magnetic metals Cr, Fe and Co too low in energy beside many of their compounds, so one that has been made can seem unstable, most of all where that element is among its competing phases.", "The magnetic orders were compared without spin–orbit coupling, which is strong on Ir, and can change which is lowest.", "r²SCAN can give a metal moments that are too large, or that the real one lacks, and can choose the wrong order."], "structure": {"cell": {"a": 9.059, "b": 2.834, "c": 5.769, "beta": 108.41}, "sites": [["Co", "2a", 0, 0, 0], ["Co", "4i", 0.3236, 0, 0.6739], ["Co", "4i", 0.3316, 0, 0.1523], ["Ir", "2c", 0, 0, 0.5]], "relaxed_in": "r²SCAN", "starting_structure": "a calculated one from the Alexandria database", "slab": {"atoms": 24, "thickness_A": 16.2, "surface_cell": {"a": 2.83, "b": 6.27, "gamma": 76.9}}}, "values": {"mean_surface_energy_J_per_m2": 2.38, "work_function_eV": [5.1, 4.83], "mean_tensile_surface_stress_averaged_over_directions_N_per_m": 2.4, "outer_atoms_move_out_from_slab_middle_A": [{"Co": -0.01, "Ir": -0.11}, {"Co": -0.06}], "moment_within_spheres_of_topmost_atoms_μB": [{"Co": 2.16, "Ir": 0.85}, {"Co": 2.16, "Ir": 0.85}], "their_moment_within_spheres_in_the_crystal_μB": [{"Co": 2.09, "Ir": 0.8}, {"Co": 2.1, "Ir": 0.8}]}, "ground_state": {"method": "r²SCAN", "program": "dft", "energy_above_hull_meV_per_atom": 10, "magnetic_order": "ferromagnetic"}, "notes_on_the_results": {"notes": ["The remaining notes are on the crystal's structure and ground state.", "The crystal's relaxation began in space group Cm with 6 atoms in the primitive cell, and ended within 0.03 Å of the higher symmetry of space group C2/m."]}, "run_times": {"this_property": ["The learned potential PET-OMat, first guess at the structure, which DFT may not use (6 atoms): 10 s on 4 vCPUs (AMD EPYC).", "The learned potential PET-OMat, screening and relaxations of candidate slabs, 3 runs (at most 96 atoms): from 42 s (1 face) to 2.8 min (14 faces) on 16 vCPUs (AMD EPYC), summing to 4.3 min.", "r²SCAN relaxation in a fixed cell, 4 runs (spin-polarised, cell with vacuum): from 2.4 min (36 atoms, 52 k-points, 6 steps) to 3.9 min (42 atoms, 42 k-points, 5 steps) on 16 vCPUs (AMD EPYC), summing to 12 min.", "r²SCAN single point, 8 runs (spin-polarised): from 42 s (12 atoms, 1,440 k-points) to 3.8 min (42 atoms, 90 k-points, cell with vacuum) on 16 vCPUs (AMD EPYC), summing to 15 min.", "Together these used 8.5 vCPU-hours.", "These runs were for 4 cuts of its faces together."]}}